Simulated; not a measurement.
{"reaction": "[Ge(OH)₅]⁻ + C₄H₆O₆ ⇌ [Ge(C₄H₄O₆)(OH)₃(H₂O)]⁻ + H₂O", "what": "Exchange of hydroxide, oxide or water for C₄H₆O₆, to give Ge(IV) with 1 × L-tartrate, at a net charge of −1", "ligand": {"name": "L-tartrate", "as_a_neutral_molecule": "C₄H₆O₆", "SMILES_without_its_movable_protons,_and_with_its_donors_numbered": "[O-:2]C(=[O:3])[C@H]([O-:1])[C@@H]([O-:6])C([O-:4])=[O:5]"}, "about": "An equilibrium in water at 25 °C and infinite dilution, of the sort that decides what wet etches, cleans and polishes dissolve and keep in solution. A complex here has one central atom, and is given in its lowest form found, with whatever number of bound waters that has. Ions and ligands are crossed to fill series, so many of these species would really precipitate, polymerise or react further, or form too slowly to be seen, and none of that is considered.", "series": ["Exchange of hydroxide, oxide or water for C₄H₆O₆, to give M(IV) with 1 × L-tartrate, at a net charge of −1", "Exchange of hydroxide, oxide or water for L, with a charge of 0, to give Ge(IV) with 1 × L, at a net charge of −1", "Exchange of hydroxide, oxide or water for C₄H₆O₆, to give Ge(IV) with n × L-tartrate, at a net charge of −1", "Exchange of hydroxide, oxide or water for C₄H₆O₆, to give Ge(IV) with 1 × L-tartrate, at a net charge of q"], "method": {"solvent": "There are two models of the water, both inside a continuum. The fuller one gives each solute 12 explicit outer waters, beyond any that are bound to its centre. The other has no outer waters. The continuum has no hydrogen bonds, and hydrates small or highly charged ions too weakly, so without outer waters a reaction that neutralises charge is often too favourable by many powers of ten.", "structures": "The learned potential OrbMol-v2, with a cheap continuum and corrections from DFT, searched the number of bound waters, the donors, the protons' places, the shape and the conformation. The lowest forms were then relaxed in B3LYP-D4 by PySCF, in C-PCM water with SMD's radii, with def2-SVP on H to F, def2-TZVP on heavier atoms (less the main groups' f functions), and diffuse functions on N, chalcogens and halogens. They were ranked by their free energy in ωB97M-V, the main method, less 8 kJ/mol for each bound water, which is our estimate of its gain from outer waters. The lowest was given outer waters, as were any close second and any likely form with one or two more bound waters, which may last only among outer ones. The lowest of those was then taken, by that method and the potential's vibrations, or by DFT's own where those were in doubt. It's used in every method. The model with no outer waters uses the form from which that cluster was begun, which needn't be its own lowest. Except under its clusters, a species is described below as it is with no outer waters.", "outer_waters": "The learned potential searched about 250 arrangements of the outer waters on that form, and B3LYP-D4 relaxed the whole of the likeliest cluster in which the solute keeps its protons and ligands. Its vibrations are from one-sided differences of DFT's forces, less the potential's estimate of their anharmonic error. A solute X has the chemical potential of X(H₂O)₁₂, less that of (H₂O)₁₂ at a twelfth of the liquid's concentration. One minimum so stands for the liquid's many arrangements. Bound waters may come off as it relaxes, which leaves more than 12 outer ones, and those further ones are subtracted at water's own chemical potential. The solute's conformation isn't searched again among the waters, so it may keep an inner hydrogen bond that they would really open. A free ligand, or an ion with only water's ligands, usually has the mean of two or three independent searches. Any CCSD(T) value with outer waters is ωB97M-V's, plus what CCSD(T) changes in the reaction without them, in which each proton is for this counted as H₃O⁺ less H₂O. There is none if a species has another form among the waters.", "free_energies": "All methods share the terms for nuclear motion: a rigid rotor with B3LYP-D4's unscaled harmonic vibrations, from differences of its forces, with Grimme's free-rotor entropy for modes under about 100 cm⁻¹. Small imaginary wavenumbers, which waters' nearly free turns often give, count as real. The terms include the spin's multiplicity and the symmetry number, which for a complex and its clusters is that of its donors on the nearest ideal polyhedron, halved if it's chiral and its ligand isn't. A linear complex has the whole molecule's, if that is larger. Other forms, conformers and orbital degeneracy aren't counted. Solutes are at 1 mol/L, and water is the pure liquid.", "energies": "Final energies are single points by PySCF, in the def2-TZVPD basis with density fitting, in SMD's continuum of water at 25 °C, with SMD18's radii for Br and I and at least 2 Å for each metal. Elements past Kr have def2's scalar-relativistic core potentials, and there is no other relativity, no spin–orbit coupling and no counterpoise correction. The second continuum is C-PCM, with 1.2 times the van der Waals radii (1.32 Å for H, and at least 2.4 Å for metals) and no surface tensions. The values in a vacuum are on the same structures. There most ions with two or more negative charges don't bind their last electrons, which only the basis holds in. CCSD(T) is a composite estimate of its basis limit in a vacuum, with ωB97M-V's solvation energy added: Hartree–Fock in quadruple zeta, MP2's correlation extrapolated from triple and quadruple zeta (both by PySCF), and Psi4's DLPNO-CCSD(T) less its local MP2 in triple zeta, with its normal cut-offs, but for a tight one on pairs and looser ones on triples. The bases are jun-cc-pV(n+d)Z for H, B to F and Al to Cl, cc-pwCVnZ for the d block, and aug-cc-pwCVnZ less its highest diffuse shell for the heavier p block, with core potentials from Cu on. The d block's outer cores and the heavier p block's d shells are correlated, and other cores are frozen. On 14 small reactions of ours, the local approximation was 0.014 eV (0.6% of their mean size) from canonical CCSD(T) on average, and at most 0.04 eV (3%), and bound every complex a little too weakly.", "water": "With outer waters, a water molecule's chemical potential is the step from (H₂O)₁₂ to (H₂O)₁₃, by the means of about 16 searches of each. Without them, it's that of one molecule in the continuum, at 55.34 mol/L.", "properties": "Charges, spins and Wiberg's bond orders are of ωB97M-V's orbitals in SMD, in intrinsic atomic orbitals that are built on the free atoms' Hartree–Fock orbitals. The frontier levels are that calculation's too, where the lowest empty one is often a diffuse state, and the dipole is about the centre of mass.", "tests": "Of 464 species that were searched again with twice the starts, 13 came out over 14 kJ/mol lower with outer waters, which is 2.5 powers of ten in a constant, and 13 as much higher. The largest fall was 25 kJ/mol. Of 925 searches of outer waters on ions that had several, 1 ended over 25 kJ/mol above their middle one, or the lower of two. Such a stray is left out, but wouldn't be noticed in a complex with a ligand, which nearly always has only one. In 189 reactions with no outer waters, ωB97M-V/def2-QZVPPD was 2.9 kJ/mol from the main method on average (4.2% of their free energies' mean size). In 189 reactions with no outer waters, ωB97M-V by Psi4 was 0.9 kJ/mol from the main method on average (1.3% of their free energies' mean size).", "runs": "The runs below include those on rival forms, whose warnings needn't apply to the forms that are used."}, "results": [{"model": "with 12 outer waters", "equation": "[Ge(OH)₅]⁻ + C₄H₆O₆ ⇌ [Ge(C₄H₄O₆)(OH)₃(H₂O)]⁻ + H₂O", "known_error": "We found too few measured constants of this sort to check it. As a rough guide, this is the check of our binding constants. Against 553 binding constants that were measured, or follow from measured constants, ωB97M-V's values with 12 outer waters were 2.5 powers of ten off on average (50% of their mean size), with a mean error of +1.8.", "scatter": "Independent searches of one solute's outer waters scatter by about 6 kJ/mol, which here is a standard deviation of about 1.3 in the value.", "log₁₀ K of exchange": {"ωB97M-V": 11.9, "PBE0-D3(BJ)": 12.0, "r²SCAN-D4": 12.1, "CCSD(T)": 10.7}, "agreement": "The 4 methods agree in sign, and span 1.4, or 12% of ωB97M-V's value. They share the structures and the model of the water, whose errors aren't in that spread."}, {"model": "with no outer waters", "equation": "[Ge(OH)₅]⁻ + C₄H₆O₆ ⇌ [Ge(C₄H₄O₆)(OH)₃(H₂O)]⁻ + H₂O", "known_error": "We found too few measured constants of this sort to check it. As a rough guide, this is the check of our binding constants. Against 553 binding constants that were measured, or follow from measured constants, ωB97M-V's values with no outer waters were 9.3 powers of ten off on average (185% of their mean size), with a mean error of +9.3.", "log₁₀ K of exchange": {"ωB97M-V": 9.3, "PBE0-D3(BJ)": 9.0, "r²SCAN-D4": 9.6, "LC-ωPBE-D3(BJ)": 9.1, "CCSD(T)": 8.2}, "agreement": "The 5 methods agree in sign, and span 1.4, or 15% of ωB97M-V's value. They share the structures and the model of the water, whose errors aren't in that spread.", "in_another_continuum": {"ωB97M-V in C-PCM": 11.4}}], "free_energy's_parts_kJ_per_mol": {"ωB97M-V energy in a vacuum": -137.0, "ωB97M-V SMD solvation": 69.6, "B3LYP-D4 nuclear motion, with spin and symmetry": 14.1, "total with no outer waters": -53.4, "ωB97M-V change to the model with outer waters": -14.4, "total with 12 outer waters": -67.8}, "species": [{"species": "[Ge(OH)₅]⁻", "spin": "singlet", "coordination_number": 5, "shape": "trigonal bipyramidal", "bonds_to_the_centre": [{"donor": "OH", "B3LYP-D4_lengths_Å": [1.829, 1.829, 1.833, 1.875, 1.911], "ωB97M-V_bond_orders": [0.68, 0.67, 0.67, 0.6, 0.57]}], "ωB97M-V_charges_e": {"Ge": 1.7, "OH, on average": -0.54}, "most_positive_proton": {"on": "O", "ωB97M-V_charge_e": 0.395, "B3LYP-D4_bond_length_Å": 0.97}, "ωB97M-V_levels_eV": {"highest filled": -10.426, "lowest empty": 0.683}, "ωB97M-V_dipole_D": 5.75, "ωB97M-V_SMD_solvation_energy_kJ_per_mol": -310.9, "CCSD_T1_diagnostic": 0.0137, "B3LYP-D4_zero_point_energy_kJ_per_mol": 178.2, "B3LYP-D4_symmetric_stretch_of_the_bonds_to_the_centre_cm⁻¹": 607, "symmetry_number": 6, "searched": {"relaxations by the learned potential": 264, "constitutions ranked by DFT": 7, "forms that DFT began to relax": 7}, "other_forms": [{"form": "[GeO(OH)₃]⁻", "spin": "singlet", "shape": "tetrahedral", "donors": {"OH": 3, "O": 1}, "free_energy_above_it_with_no_outer_waters_kJ_per_mol": {"ωB97M-V": 12.7, "PBE0-D3(BJ)": 8.2, "r²SCAN-D4": 15.8, "LC-ωPBE-D3(BJ)": 8.3}}], "its_clusters_with_outer_waters": [{"hydrogen_bonds_given_to_the_outer_waters": 5, "hydrogen_bonds_taken_from_them": 7, "ωB97M-V_charge_on_them_e": -0.33, "B3LYP-D4_bonds_to_the_centre_Å": {"OH": [1.814, 1.826, 1.83, 1.887, 1.918]}, "ωB97M-V_chemical_potential_less_that_with_no_outer_waters_kJ_per_mol": -2.9}, {"hydrogen_bonds_given_to_the_outer_waters": 3, "hydrogen_bonds_taken_from_them": 6, "ωB97M-V_charge_on_them_e": -0.33, "B3LYP-D4_bonds_to_the_centre_Å": {"OH": [1.812, 1.829, 1.837, 1.879, 1.902]}, "ωB97M-V_chemical_potential_less_that_with_no_outer_waters_kJ_per_mol": -7.5}, {"hydrogen_bonds_given_to_the_outer_waters": 5, "hydrogen_bonds_taken_from_them": 6, "ωB97M-V_charge_on_them_e": -0.28, "B3LYP-D4_bonds_to_the_centre_Å": {"OH": [1.824, 1.827, 1.827, 1.871, 1.932]}, "ωB97M-V_chemical_potential_less_that_with_no_outer_waters_kJ_per_mol": 8.0}]}, {"species": "C₄H₆O₆", "spin": "singlet", "the_ligands'_movable_protons_are_on": {"carboxyl O": 2, "alcohol O": 2}, "most_positive_proton": {"on": "O", "ωB97M-V_charge_e": 0.438, "B3LYP-D4_bond_length_Å": 0.977}, "ωB97M-V_most_negative_donor's_charge_e": -0.63, "ωB97M-V_levels_eV": {"highest filled": -10.452, "lowest empty": 0.773}, "ωB97M-V_dipole_D": 5.71, "ωB97M-V_SMD_solvation_energy_kJ_per_mol": -78.4, "CCSD_T1_diagnostic": 0.0147, "B3LYP-D4_zero_point_energy_kJ_per_mol": 299.2, "symmetry_number": 1, "searched": {"relaxations by the learned potential": 220, "constitutions ranked by DFT": 1, "forms that DFT began to relax": 5}, "its_clusters_with_outer_waters": [{"hydrogen_bonds_given_to_the_outer_waters": 3, "hydrogen_bonds_taken_from_them": 6, "ωB97M-V_charge_on_them_e": 0.05, "ωB97M-V_chemical_potential_less_that_with_no_outer_waters_kJ_per_mol": 4.9}, {"hydrogen_bonds_given_to_the_outer_waters": 4, "hydrogen_bonds_taken_from_them": 5, "ωB97M-V_charge_on_them_e": 0.13, "ωB97M-V_chemical_potential_less_that_with_no_outer_waters_kJ_per_mol": 5.6}, {"hydrogen_bonds_given_to_the_outer_waters": 3, "hydrogen_bonds_taken_from_them": 4, "ωB97M-V_charge_on_them_e": 0.14, "ωB97M-V_chemical_potential_less_that_with_no_outer_waters_kJ_per_mol": -3.9}]}, {"species": "[Ge(C₄H₄O₆)(OH)₃(H₂O)]⁻", "spin": "singlet", "coordination_number": 6, "shape": "distorted octahedral", "opposite_each_other": ["H₂O and OH", "OH and alcohol O of C₄H₄O₆", "OH and carboxyl O of C₄H₄O₆"], "bonds_to_the_centre": [{"donor": "alcohol O of C₄H₄O₆", "B3LYP-D4_lengths_Å": [1.865], "ωB97M-V_bond_orders": [0.59]}, {"donor": "carboxyl O of C₄H₄O₆", "B3LYP-D4_lengths_Å": [1.994], "ωB97M-V_bond_orders": [0.43]}, {"donor": "OH", "B3LYP-D4_lengths_Å": [1.82, 1.826, 1.855], "ωB97M-V_bond_orders": [0.69, 0.67, 0.61]}, {"donor": "H₂O", "B3LYP-D4_lengths_Å": [2.416], "ωB97M-V_bond_orders": [0.18]}], "ωB97M-V_charges_e": {"Ge": 1.68, "C₄H₄O₆": -1.31, "OH, on average": -0.49, "H₂O": 0.12}, "the_ligands'_movable_protons_are_on": {"alcohol O": 1, "carboxyl O": 1}, "most_positive_proton": {"on": "O", "ωB97M-V_charge_e": 0.423, "B3LYP-D4_bond_length_Å": 0.97}, "ωB97M-V_levels_eV": {"highest filled": -9.873, "lowest empty": 0.661}, "ωB97M-V_dipole_D": 5.17, "ωB97M-V_SMD_solvation_energy_kJ_per_mol": -288.9, "CCSD_T1_diagnostic": 0.0148, "B3LYP-D4_zero_point_energy_kJ_per_mol": 414.4, "symmetry_number": 1, "searched": {"relaxations by the learned potential": 264, "constitutions ranked by DFT": 32, "forms that DFT began to relax": 9}, "other_forms": [{"form": "[Ge(C₄H₄O₆)(OH)₃]⁻", "spin": "singlet", "shape": "trigonal bipyramidal", "donors": {"carboxyl O of C₄H₄O₆": 1, "alcohol O of C₄H₄O₆": 1, "OH": 3}, "the_ligands'_movable_protons_are_on": {"alcohol O": 1, "carboxyl O": 1}, "free_energy_above_it_with_no_outer_waters_kJ_per_mol": {"ωB97M-V": -17.7, "PBE0-D3(BJ)": -21.8, "r²SCAN-D4": -15.6, "LC-ωPBE-D3(BJ)": -23.5}}], "B3LYP-D4_harmonic_wavenumbers_cm⁻¹": "72i 37 55 63 69 108 127 135 160 183 190 206 225 240 254 264 275 284 290 300 327 345 387 416 493 501 543 563 584 591 613 625 637 694 701 791 843 852 894 904 905 915 938 1007 1101 1161 1206 1258 1277 1321 1344 1354 1367 1450 1570 1694 1777 3059 3073 3142 3520 3757 3794 3806 3809 3837", "B3LYP-D4_atoms_Å": "Ge 0.000 0.000 0.000; O -0.253 -1.967 0.208; C -1.141 -2.305 1.083; O -1.417 -3.466 1.387; C -1.845 -1.109 1.746; O -1.514 0.079 1.086; C -1.475 -1.045 3.243; O -0.089 -0.957 3.496; C -2.212 0.131 3.895; O -1.432 0.984 4.546; O -3.418 0.280 3.846; H -2.930 -1.297 1.685; H -1.862 -1.954 3.731; O 1.033 -0.330 -1.462; O 1.249 -0.034 1.370; O -0.069 1.782 -0.391; O -1.755 -0.316 -1.630; H 0.408 -0.536 2.738; H -0.509 0.649 4.470; H 1.210 -1.279 -1.541; H 1.641 0.845 1.491; H -0.681 2.230 0.211; H -1.565 0.162 -2.452; H -2.569 0.087 -1.288", "forms_compared_with_outer_waters": {"about": "Each is from its own search, and as DFT left it. Their free energies are by ωB97M-V and the learned potential's vibrations, and are unsure by about 10 kJ/mol. ", "forms": [{"form": "[Ge(C₄H₄O₆)(OH)₃(H₂O)]⁻", "spin": "singlet", "shape": "octahedral", "donors": {"carboxyl O of C₄H₄O₆": 1, "alcohol O of C₄H₄O₆": 1, "OH": 3, "H₂O": 1}, "the_ligands'_movable_protons_are_on": {"alcohol O": 1, "carboxyl O": 1}, "free_energy_kJ_per_mol": 0}, {"form": "[Ge(C₄H₄O₆)(OH)₃]⁻", "spin": "singlet", "shape": "trigonal bipyramidal", "donors": {"carboxyl O of C₄H₄O₆": 1, "alcohol O of C₄H₄O₆": 1, "OH": 3}, "the_ligands'_movable_protons_are_on": {"alcohol O": 1, "carboxyl O": 1}, "free_energy_kJ_per_mol": 15}]}, "its_clusters_with_outer_waters": [{"hydrogen_bonds_given_to_the_outer_waters": 3, "hydrogen_bonds_taken_from_them": 6, "ωB97M-V_charge_on_them_e": -0.22, "B3LYP-D4_bonds_to_the_centre_Å": {"alcohol O of C₄H₄O₆": [1.891], "carboxyl O of C₄H₄O₆": [1.963], "OH": [1.845, 1.861, 1.903], "H₂O": [2.011]}, "ωB97M-V_chemical_potential_less_that_with_no_outer_waters_kJ_per_mol": -22.1}], "the_first_cluster's_B3LYP-D4_atoms_Å": "Ge 0.000 0.000 0.000; O -0.487 -1.813 0.574; C -1.090 -1.890 1.711; O -1.358 -2.953 2.273; C -1.450 -0.525 2.327; O -1.097 0.510 1.453; C -0.763 -0.354 3.696; O 0.644 -0.423 3.640; C -1.201 0.983 4.309; O -0.206 1.805 4.611; O -2.362 1.278 4.520; H -2.540 -0.535 2.503; H -1.137 -1.140 4.372; O 0.849 -0.703 -1.479; O 1.512 -0.152 1.146; O 0.346 1.769 -0.463; O -1.696 -0.059 -1.079; H 0.986 -0.248 2.715; H 0.631 1.338 4.379; H 1.823 -0.700 -1.354; H 2.107 0.603 1.021; H 0.112 2.372 0.259; H -1.695 -0.450 -2.011; H -2.193 0.813 -1.138; O -2.378 2.865 1.326; H -3.127 2.868 1.940; H -1.937 1.985 1.456; O -1.840 -0.956 -3.538; H -1.027 -0.518 -3.882; H -1.662 -1.927 -3.569; O 3.673 -0.940 -1.339; H 3.634 -1.612 -2.059; H 3.631 -1.466 -0.512; O 2.991 -2.358 1.014; H 2.424 -1.545 1.140; H 3.570 -2.398 1.789; O 3.295 -3.008 -3.150; H 3.114 -2.748 -4.065; H 2.409 -3.228 -2.766; O 1.148 -4.402 0.674; H 1.823 -3.708 0.870; H 0.343 -4.080 1.114; O 0.852 -3.378 -1.933; H 0.919 -3.821 -1.055; H 0.761 -2.412 -1.722; O -1.340 -3.673 -3.497; H -0.561 -3.666 -2.882; H -2.047 -4.119 -3.007; O 3.084 1.875 -1.186; H 2.133 1.876 -0.946; H 3.314 0.928 -1.267; O -2.954 2.263 -1.299; H -2.259 2.682 -1.850; H -2.808 2.605 -0.383; O -0.599 2.827 -2.739; H -0.196 3.696 -2.888; H -0.192 2.483 -1.898; O 0.501 0.480 -3.913; H 0.698 0.078 -3.030; H 0.150 1.366 -3.681"}], "run_times": ["a search by a learned potential (OrbMol-v2, with a cheap continuum), with single points by B3LYP-D4 in C-PCM water in PySCF, 2 runs (3 to 11 atoms): 18 to 78 s each on 8 vCPUs (AMD EPYC, Intel Xeon).", "relaxation of the likeliest forms by B3LYP-D4 in C-PCM water, in PySCF, 2 runs (3 to 11 atoms): 17 to 216 s each on 4 vCPUs (AMD EPYC).", "a search by a learned potential (OrbMol-v2, with a cheap continuum), with single points and forces by B3LYP-D4 in C-PCM water in PySCF (14 atoms): 85 s on 8 vCPUs (Intel Xeon).", "relaxation of the likeliest forms by B3LYP-D4 in C-PCM water, in PySCF, 3 runs (14 to 24 atoms): 85 to 1,789 s each on 8 vCPUs (AMD EPYC, Intel Xeon).", "vibrations by B3LYP-D4 in C-PCM water, in PySCF, 3 runs (3 to 11 atoms): 5 to 200 s each on 4 vCPUs (AMD EPYC).", "def2-TZVPD single points in PySCF, in four functionals in SMD water, and in ωB97M-V also in C-PCM and a vacuum, 9 runs (3 to 16 atoms): 11 to 437 s each on 4 vCPUs (AMD EPYC, Intel Xeon).", "a search for forms with more bound waters by a learned potential (OrbMol-v2, with a cheap continuum), with single points by B3LYP-D4 in C-PCM water in PySCF (14 atoms): 29 s on 8 vCPUs (AMD EPYC).", "a search of outer waters by a learned potential (OrbMol-v2, with a cheap continuum), 8 runs (47 to 60 atoms): 627 to 1,421 s each on 32 vCPUs (AMD EPYC, Intel Xeon).", "relaxation with outer waters by B3LYP-D4 in C-PCM water, in PySCF, 7 runs (47 to 57 atoms): 436 to 1,390 s each on 16 vCPUs (AMD EPYC, Intel Xeon).", "vibrations with outer waters by B3LYP-D4 in C-PCM water, in PySCF, 15 runs (47 to 60 atoms): 1,013 to 4,170 s each on 32 vCPUs (AMD EPYC, Intel Xeon).", "def2-TZVPD single points in PySCF, in three functionals in SMD water, 6 runs (47 to 52 atoms): 666 to 1,033 s each on 16 vCPUs (AMD EPYC, Intel Xeon).", "a search by a learned potential (OrbMol-v2, with a cheap continuum), with single points by B3LYP-D4 in C-PCM water in PySCF (16 atoms): 230 s on 16 vCPUs (AMD EPYC).", "vibrations by B3LYP-D4 in C-PCM water, in PySCF, 3 runs (16 to 24 atoms): 182 to 945 s each on 16 vCPUs (AMD EPYC, Intel Xeon).", "a search by a learned potential (OrbMol-v2, with a cheap continuum), with single points and forces by B3LYP-D4 in C-PCM water in PySCF (27 atoms): 645 s on 16 vCPUs (AMD EPYC).", "def2-TZVPD single points in PySCF, in four functionals in SMD water, and in ωB97M-V also in C-PCM and a vacuum, 4 runs (21 to 24 atoms): 401 to 781 s each on 8 vCPUs (AMD EPYC, Intel Xeon).", "def2-TZVPD single points in PySCF, in three functionals in SMD water, 2 runs (57 to 60 atoms): 957 to 1,171 s each on 32 vCPUs (AMD EPYC, Intel Xeon).", "relaxation with outer waters by B3LYP-D4 in C-PCM water, in PySCF (60 atoms): 958 s on 32 vCPUs (AMD EPYC)."]}